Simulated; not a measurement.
{"formula": "MgSeO3", "space_group": "Pnma", "property": "pair of antisites", "of": {"defect": "O and Se on each other's sites", "ends_as": "another defect, in which an exchanged atom lies far from the site that it was given", "charge": 0}, "method": {"name": "r²SCAN supercell, relaxed in a fixed cell", "program": "dft", "known_error": "It wasn't checked against measurement; in our tests larger cells changed it by up to 0.52 eV, and may change it by more where the two atoms aren't neighbours or leave their sites."}, "notes": ["Two nearby atoms of unlike elements, from among O and Se, were exchanged in a supercell of 80 atoms that repeats every 10.0 Å, and all atoms were relaxed in the fixed cell.", "Only the neutral defect was calculated, though in a crystal with a gap a charged one may cost less.", "An element's sites are numbered in the order in which the structure lists them.", "The remaining notes are on the crystal's structure and ground state.", "A real form can lie above another if it is made at high pressure or temperature. DFT can also misrank two forms, as r²SCAN puts rutile above anatase, and hcp Co above bcc.", "The gap in r²SCAN is typically 20 to 30% too narrow, by our tests."], "caution": "The crystal's structure or ground state is in some doubt; see the notes after the results.", "values": {"energy_to_exchange_two_nearby_atoms_eV": 4.86}, "structure": {"cell": {"a": 5.933, "b": 7.663, "c": 5.004}, "sites": [["Mg", "4a", 0, 0, 0], ["Se", "4c", 0.0224, 0.25, 0.4819], ["O", "4c", 0.0691, 0.25, 0.8208], ["O", "8d", 0.1825, 0.0787, 0.3619]], "relaxed_in": "r²SCAN", "starting_structure": "a calculated one from the Materials Project"}, "ground_state": {"method": "r²SCAN", "program": "dft", "energy_above_hull_meV_per_atom": 37, "magnetic_order": "none"}, "notes_on_the_results": {"notes": ["The cheapest pair is O2–Se (1.73 Å), whose exchange takes 4.86 eV.", "The exchanged Se ends 0.9 Å and the exchanged O ends 0.9 Å from the site that it was given, so the energy is that of what the swap turns into, and not of a plain pair of antisites. The distances that shorten by 0.4 Å or more, to under 3.6 Å, are 1 O–Se from 2.63 to 1.75 Å, 1 Mg–Se from 3.86 to 3.11 Å, 1 Mg–O from 3.23 to 2.48 Å, 1 Mg–Se from 3.80 to 3.21 Å, 1 Mg–O from 3.23 to 2.75 Å, 1 O–Se from 3.32 to 2.84 Å and 5 more, which may include new bonds. In all, 1 O and 1 Se move by 0.9 Å.", "The crystal's gap in r²SCAN is 4.66 eV, and the swap leaves 2.0 electrons in it, about 0.4 eV above the valence band, and 2.0 empty states in it, about 3.9 eV above the valence band. Further empty levels lie down to about 0.2 eV under the conduction band.", "A learned potential (PET-OMat) gave DFT its first guess. It also pushed the atoms around this pair to look for other minima, and the lowest that it reached in that way led DFT to the form that counts. A further pair was relaxed only with that potential, which can't rule out O1–Se (1.72 Å).", "The remaining notes are on the crystal's structure and ground state.", "The crystal lies 37 meV per atom above another structure of this formula, one built by analogy with a form of NiSeO₃, in space group C2/c."]}, "run_times": {"this_property": ["The learned potential PET-OMat, relaxations of a supercell with an antisite pair (80 atoms, 2 defect positions): 65 s on 16 vCPUs (AMD EPYC).", "r²SCAN relaxation in a fixed cell, 2 runs (80 atoms, 8 k-points): 29 s (5 steps) and 41 s (8 steps) on 16 vCPUs (AMD EPYC).", "r²SCAN single point, 3 runs (80 atoms): from 37 s (8 k-points, spin-polarised) to 55 s (3×3×3 k-mesh) on 16 vCPUs (AMD EPYC), summing to 2.2 min.", "r²SCAN single point, 2 runs (20 atoms): 10 s (32 k-points) and 19 s (108 k-points) on 4 vCPUs (AMD EPYC).", "Together these used 74 vCPU-minutes.", "Its runs, timed or not, include those on the perfect crystal."]}}